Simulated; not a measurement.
{"formula": "Ni2Ir", "space_group": "P-3m1", "property": "plasma frequency and Fermi velocity", "method": {"name": "r²SCAN", "program": "The DFT code and BoltzTraP2 26.3.1", "known_error": "In our tests on 28 metals, its plasma frequencies missed the measured ones by 13% in the median and were mostly too high, most of all in the magnets Fe and FeSn, at 1.7 and 2.6 times the measured."}, "notes": ["BoltzTraP2 interpolated the bands from 619 irreducible k-points. The sums over the Fermi surface are at 300 K, without spin–orbit coupling. The plasma frequency is Drude's, unscreened. All electrons are taken to have one mean free path λ, which isn't calculated. Correlations that make electrons heavier are left out.", "These are the figures of the magnetic order that is given, and can change much with that order.", "The remaining notes are on the crystal's structure and ground state.", "r²SCAN can give a metal moments that are too large, or that the real one lacks, and can choose the wrong order."], "values": {"plasma_frequency_eV": 6.67, "rms_fermi_velocity_1e5_m_per_s": 4.48, "resistivity_times_mean_free_path_1e-16_ohm_m2": 6.09, "lowest_plasma_frequency_eV": 5.82, "highest_plasma_frequency_eV": 7.06, "resistivity_times_mean_free_path_along_best_axis_1e-16_ohm_m2": 5.5, "resistivity_times_mean_free_path_along_worst_axis_1e-16_ohm_m2": 7.76, "spin_polarisation_of_current_percent": 21}, "structure": {"cell": {"a": 2.615, "c": 6.168}, "sites": [["Ni", "2d", "1/3", "2/3", 0.342], ["Ir", "1a", 0, 0, 0]], "relaxed_in": "r²SCAN", "starting_structure": "a calculated one from the Alexandria database"}, "ground_state": {"method": "r²SCAN", "program": "dft", "energy_above_hull_meV_per_atom": 65, "magnetic_order": "ferromagnetic"}, "notes_on_the_results": {"notes": ["The plasma frequency is 7.06 eV in the ab plane and 5.82 along c, with a root mean square of 6.67.", "The resistivity times λ is 5.50 × 10⁻¹⁶ Ω m² in the ab plane and 7.76 along c, with a harmonic mean of 6.09.", "The mean plasma frequency is 5.20 eV for the majority spin and 4.18 eV for the minority spin, which add in squares. In these sums the two spins have 0.28 and 0.75 states per eV and atom, with root-mean-square velocities of 6.71 and 3.29 × 10⁵ m/s. With one relaxation time, the current's spin polarisation is 21%, in favour of the majority spin.", "The remaining notes are on the crystal's structure and ground state.", "Another structure of this formula, one from Alexandria in space group Cmcm, lies 19 meV per atom below the crystal."]}, "run_times": {"this_property": ["r²SCAN single point with band energies, 3 runs (3 atoms, 7,056 k-points, spin-polarised): from 17 s (bands at 320 k-points) to 33 s (bands at 619 k-points) on 16 vCPUs (Intel Xeon), summing to 71 s.", "BoltzTraP2, band interpolation and Boltzmann transport, 2 runs (3 atoms, 12 bands): 27 s (202 irreducible k-points) and 30 s (619 irreducible k-points) on 4 vCPUs (AMD EPYC).", "Together these used 23 vCPU-minutes."]}}